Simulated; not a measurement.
{"formula": "Ge", "space_group": "Fd-3m", "property": "point defect", "of": {"defect": "interstitial Ge"}, "method": {"name": "r²SCAN supercell at one k-point, searched from several starting structures in PBEsol, corrected for its size, and set against HSE06's band edges, with the energies from a larger supercell of 256 atoms", "program": "VASP 6.6.1, with our DFT code for the band edges and the permittivity, and pydefect 0.10.1 for the correction", "known_error": "This sort of defect wasn't checked systematically, but donors' levels deeper than 0.1 eV were 0.4 eV from measured ones on average, and anion vacancies' 0.6 eV; formation energies were 0.5 eV off for Schottky and Frenkel pairs, nearly all in halides, and a like calculation of neutral oxygen vacancies was 0.8 eV off; those tests had no larger supercell. This method failed a later check on impurities in Ge, which was that check's only host with a gap under 1 eV. It missed 7 of 21 measured levels, and we allowed at most a fifth. With each missed one put at a band edge, it was off by 24% of the gap on average, and a guess of mid-gap by 23%. That leaves out 9 more, which it hadn't settled or hadn't been run for. None of our checks against measurement used the larger supercell that is used here, or its k-point."}, "notes": ["Each charge's spin was chosen in PBEsol, at a k-point that splits degenerate levels, so a higher one may be the true one. Only the nearest neighbours are listed, so longer bonds may be left out."], "caution": "Some of these results are doubtful; see the notes after them.", "structure": {"origin_choice": 2, "cell": {"a": 5.673}, "sites": [["Ge", "8a", 0.125, 0.125, 0.125]], "relaxed_in": "r²SCAN", "starting_structure": "a measured one from the Crystallography Open Database"}, "values": {"host_band_gap_eV": 0.77, "stable_charges": null, "transition_levels": [{"charges": "+2/0", "above_valence_band_eV": null, "below_conduction_band_eV": null}], "formation_energy_with_fermi_level_at_valence_band_top_eV": {"+2": 3.34, "0": 3.84}, "formation_energy_with_fermi_level_in_mid_gap_eV": 3.84, "growth_for_these_energies": {"favours_the_defect": "most", "chemical_potentials_from_elements_at_0_K_eV": {"Ge": 0.0}, "in_equilibrium_with": ["elemental Ge"]}}, "ground_state": {"method": "r²SCAN", "program": "our DFT code", "energy_above_hull_meV_per_atom": 0, "magnetic_order": "none"}, "notes_on_the_results": {"notes": ["Charges from +4 to −2 were calculated, in a supercell of 54 atoms whose images lie 12.0 Å apart. There, at one mean-value k-point, away from Γ, VASP relaxed 26 defect structures with PBEsol, and then, with r²SCAN, the best at each charge that the defect held. A relaxation stops, often at its first step in the second functional, once it is predicted to gain under 4 meV more in the first or 8 meV in the second, and that gain is counted. One that runs out of steps may have up to 50 meV left. The size correction (after Kumagai and Oba) uses a static permittivity of 17.5. Across a direct gap of only 0.37 eV that permittivity may be too large, and so the correction too small.", "Aligned by the mean electrostatic potential, HSE06's valence-band top lies 0.12 eV below r²SCAN's, and its conduction-band bottom 0.24 eV above r²SCAN's, whose gap is 0.41 eV with the supercell's settings. Unless it is said below, a deep level stays put while those edges move, so its depth changes by that edge's shift.", "With r²SCAN, VASP also relaxed the states that come within 1 eV of being stable in a larger supercell, of 256 atoms whose images lie 19.7 Å apart, and corrected them likewise. That changed their energies by 0.00 eV at +2 and +0.07 eV at 0. That cell is body-centred cubic, and its one k-point, the zone's corner P, at (¼, ¼, ¼), keeps the whole symmetry of a tetrahedral site. The first cell's k-point doesn't, and so it splits degenerate levels, and can lower a defect's energy and distort it falsely. So a distortion that is described here may be partly or wholly false. The results include those changes, while the structures and the energy of any state that wasn't run there are the first cell's. Counting from the valence-band top, the first cell alone gave (+2/0) at 0.22 eV. Not all of that is settled.", "Not every state passed its checks in the larger supercell: at a charge of +1, a carrier that was held in the first cell didn't stay localised there; at a charge of −1, a carrier that was held in the first cell didn't stay localised there; at a charge of −2, a carrier that was held in the first cell didn't stay localised there. So that cell gives no settled energy at a charge of +1, −1 or −2. Any figure for those charges is only rough, and takes its change from the nearest states that passed, as +0.03 eV at +1, +0.07 eV at −1 and +0.07 eV at −2. That leaves the list of stable charges and the level (+2/0) unsettled.", "So near a band edge, and at so high a charge, (+2/0) may not lie in the gap at all, given the error of the correction for the cell's size. That leaves the same results unsettled.", "It isn't known whether the defect can turn negative.", "At a charge of +2, it has 10 Ge at 2.57 to 2.92 Å. At a charge of 0, it has 5 Ge at 2.43 to 2.87 Å, and one Ge atom has moved 1.5 Å away from it.", "These energies put the crystal 1 meV per atom above its competing phases of other formulas, which is within the functional's error, so it is taken as level with them, which narrows the chemical potentials' range or fixes them.", "No figures are given for its capture of a hole at a charge of +1, since the atoms' relaxation between the two charges was calculated only in the first supercell, whose k-point can distort them falsely.", "This method gives each carrier all of its band edge's move from r²SCAN to HSE06, or none of it, though a carrier may really take a part. Carriers that several atoms near the defect share, or that spread widely only in the larger supercell, are given none, which may leave the calculated state too low at a charge of +1, −1 and −2. So the energy at a charge of +1, −1 or −2 turns on that, and isn't settled.", "These numbers aren't settled, and are only for information. The charges that came out stable are +2 and 0. With the Fermi level at the valence-band top, the formation energy came out at 3.83 eV at a charge of +1, 4.80 eV at −1 and 6.28 eV at −2. Counted from the valence-band top, the runs put the level (+2/0) at 0.25 eV.", "The remaining notes are on the crystal's structure and ground state.", "In r²SCAN, a gap as narrow as this crystal's is often half the real one, or less."]}, "run_times": {"this_property": ["Our DFT code, r²SCAN single point (2 atoms, 6×6×6 k-mesh): 4 s on 4 vCPUs (Intel Xeon).", "Our DFT code, HSE06 single point with band energies (2 atoms, 7×7×7 k-mesh, bands at 3 k-points): 10 s on 16 vCPUs (AMD EPYC).", "Our DFT code, r²SCAN single point with band energies (2 atoms, 7×7×7 k-mesh, bands at 4 k-points): 5 s on 4 vCPUs (Intel Xeon).", "Our DFT code, r²SCAN DFPT Γ-point phonons, permittivity and Born charges with their ground state (2 atoms, 9×9×9 k-mesh, 9×9×9 k-mesh for the density and further k-points of its own for the field's response): 20 s on 4 vCPUs (Intel Xeon).", "pydefect, finite-size charge corrections, 30 runs: 2 to 3 s each on 4 vCPUs (AMD EPYC), summing to 61 s.", "Its runs, timed or not, include those on the perfect crystal, and any on an element, but not those behind its hull of competing phases."]}}